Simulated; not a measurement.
{"formula": "AgHg2NpO6", "space_group": "P-1", "property": "relaxed structure and formation energy", "method": {"name": "r²SCAN+rVV10", "program": "dft", "known_error": "On compounds of Pa to Cm in our tests, with or without rVV10, it missed over 50 measured formation enthalpies by 0.07 to 0.08 eV per atom and 147 volumes by 2.2% on average."}, "notes": ["DFT took every step of the relaxation. No distortion of lower symmetry was looked for, except any that an order of spins or orbitals brings, so the crystal may be unstable against one.", "The values with spin–orbit coupling rest on a further run, with no atom moved. All the others leave it out. With Pa to Cm we haven't tested the coupling's effect on the formation energy against measurement, and it can differ much between functionals and between programs.", "The hull is built from a list of measured and predicted phases of these elements, in the same method. Most of those were relaxed by a learned potential and then loosely by DFT, which in a few left the potential's cell as it was.", "In our tests the cohesive energies of 22 transition metals missed by 0.4 eV per atom on average, and a compound carries its elements' errors in proportion.", "In our tests the cohesive energies of Th to Cm missed by up to 1 eV per atom.", "A label such as O1 counts that element's sites, in the structure's order.", "Our list of phases has no other structure of this formula, so none was compared.", "Neptunium has no stable isotope, so this crystal is radioactive.", "Where empty 5f levels set the gap, that in r²SCAN+rVV10 can be far narrower than a hybrid functional's, and we haven't tested it against measurement."], "caution": "Some of these results are doubtful; see the notes after them.", "structure": {"cell": {"a": 5.224, "b": 6.087, "c": 6.279, "alpha": 100.22, "beta": 118.83, "gamma": 110.61}, "sites": [["Ag", "1a", 0, 0, 0], ["Hg", "2i", 0.483, 0.1632, 0.7379], ["Np", "1g", 0, 0.5, 0.5], ["O", "2i", 0.0943, 0.8893, 0.7102], ["O", "2i", 0.1235, 0.6344, 0.2697], ["O", "2i", 0.4428, 0.5987, 0.7541]], "relaxed_in": "r²SCAN+rVV10", "before_relaxation": {"source": "a calculated one from the Alexandria database", "space_group": "P-1", "cell": {"a": 5.463, "b": 6.232, "c": 6.355, "alpha": 100.67, "beta": 114.21, "gamma": 111.91}, "sites": [["Ag", "1a", 0, 0, 0], ["Hg", "2i", 0.4766, 0.1583, 0.7381], ["Np", "1g", 0, 0.5, 0.5], ["O", "2i", 0.1014, 0.8878, 0.7197], ["O", "2i", 0.1441, 0.6411, 0.2798], ["O", "2i", 0.3993, 0.5813, 0.7306]]}}, "values": {"formation_energy_eV_per_atom": -1.351, "energy_above_hull_meV_per_atom": 59, "cohesive_energy_eV_per_atom": 4.02, "band_gap_eV": 0.27, "gap_is_direct": false, "least_direct_gap_eV": 0.31, "density_g_per_cm3": 9.43, "volume_Å3_per_atom": 14.83, "magnetic_order": "none", "formation_energy_with_spin_orbit_eV_per_atom": -1.384, "band_gap_with_spin_orbit_eV": 0.2, "least_direct_gap_with_spin_orbit_eV": 0.26, "dimensions_of_bonding": 3, "is_polar": false, "nearest_neighbours_Å": {"Np–O": 1.84, "Hg–O": 2.02, "Ag–O": 2.16}, "neighbours": {"Ag": "4 O (2 at 2.16 and 2 at 2.48 Å, the nearest two 180° apart) and 2 Hg at 3.03 Å [AgO₄ square, uneven bonds, angles 86 to 94°]", "Hg": "7 O (2 at 2.02 to 2.03 and 5 at 2.72 to 3.10 Å, the nearest two 167° apart) and 1 Ag at 3.03 Å [1 more O at 3.24 Å]", "Np": "6 O (2 at 1.84, 2 at 2.03 and 2 at 2.25 Å) [NpO₆ octahedron, uneven bonds]", "O1": "2 Hg at 2.03 and 2.82 Å, 1 Ag at 2.16 Å and 1 Np at 2.25 Å", "O2": "1 Hg at 2.02 Å and 1 Np at 2.03 Å", "O3": "1 Np at 1.84 Å, 1 Ag at 2.48 Å and 1 Hg at 2.72 Å"}, "shortest_distances_of_other_pairs_Å": {"Hg–Hg": 3.4, "Hg–Np": 3.46, "Ag–Np": 3.97}, "lowest_mixture_of_other_formulas": [{"formula": "Ag2NpO4", "space_group": "C2/m", "share_of_atoms": 0.35, "formation_energy_eV_per_atom": -1.804, "structure_is_from": "Alexandria"}, {"formula": "HgO", "space_group": "Pnma", "share_of_atoms": 0.3, "formation_energy_eV_per_atom": -0.448, "structure_is_from": "the Materials Project"}, {"formula": "HgNpO4", "space_group": "Cmmm", "share_of_atoms": 0.3, "formation_energy_eV_per_atom": -2.136, "structure_is_from": "our own calculations"}, {"formula": "O2", "space_group": "C2/m", "share_of_atoms": 0.05, "formation_energy_eV_per_atom": -0.068, "structure_is_from": "the Materials Project"}], "energy_above_that_mixture_meV_per_atom": 59}, "notes_on_the_results": {"notes": ["With a gap as narrow as this crystal's, r²SCAN+rVV10 can put the wrong valley lowest, as it does in Ge.", "Through its 4 O, Ag shares edges with 2 Hg, and corners with 4 Hg and 4 Np. Through its 7 O, Hg shares edges with 1 Ag, 4 Hg and 3 Np, and corners with 2 Ag, 2 Hg and 1 Np. Through its 6 O, Np shares edges with 6 Hg, and corners with 4 Ag and 2 Hg.", "The crystal's strongest bonds, judged by their lengths, formed layers before its relaxation, and now form a three-dimensional network. A bond that joins them, Ag–O, has shortened from 2.80 to 2.48 Å.", "Started from a learned potential's guess instead, DFT relaxes the crystal into another form, which isn't clearly lower.", "The formation energy is relative to fcc Ag, solid Hg, α-Np and O₂ molecules.", "No lower state came from starting with parallel or opposed spins.", "The band gap is indirect, from the zone-boundary point k = (0, 0, 0.5) to the zone-boundary point k = (0, 0.5, 0). The least direct gap lies at the zone-boundary point k = (0, 0, 0.5). Here k is in the reciprocal axes of the conventional cell.", "Spin–orbit coupling changes the gap by at most a third, and on average narrows the direct gaps by under a third of the least one, so the bands are taken not to be inverted by it."]}, "run_times": {"relaxation_and_ground_state": ["The learned potential PET-OMat, first guess at the structure, which DFT may not use (10 atoms): 14 s on 4 vCPUs (AMD EPYC).", "r²SCAN+rVV10 single point, 41 runs: from 4 s (10 atoms, 80 k-points, spin-polarised, light settings) to 3.4 min (20 atoms, 40 k-points, spin-polarised, light settings) on 16 vCPUs, summing to 50 min.", "r²SCAN+rVV10 single point, 10 runs (10 atoms): from 19 s (80 k-points, light settings) to 35 s (80 k-points) on 4 vCPUs (Intel Xeon), summing to 4.2 min.", "r²SCAN+rVV10 relaxation, 5 runs (10 atoms): from 10 s (64 k-points, 2 steps) to 3.5 min (120 k-points, 18 steps) on 16 vCPUs (Intel Xeon), summing to 6.5 min.", "r²SCAN+rVV10 single point with band energies, 3 runs (10 atoms, 150 k-points): from 18 s (bands at 30 k-points) to 26 s (bands at 456 k-points) on 16 vCPUs (Intel Xeon), summing to 68 s.", "r²SCAN+rVV10+SOC single point with band energies, 2 runs (10 atoms, 80 k-points): 56 s (bands at 15 k-points) and 4.5 min (with a search for the band edges over many further k-points) on 16 vCPUs (Intel Xeon).", "Together these used 17 vCPU-hours."]}}